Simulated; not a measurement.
{"formula": "SrSe", "space_group": "Fm-3m", "property": "the elastic constants, and the bulk, shear and Young's moduli", "method": {"name": "small strains, starting from the crystal as relaxed in PBEsol", "program": "our DFT code", "run_in": "PBEsol", "as_run": ["Our DFT code strained the relaxed crystal, in PBEsol."], "in_general": "The cell is strained slightly along each independent direction, its atoms are relaxed, and the elastic constants are read from the stresses, in the ground state's own method and magnetic order. The moduli are Hill's means for a dense polycrystal at 0 K. They say how a perfect crystal gives at first, and nothing of when it yields or breaks. Our DFT code, VASP or ABINIT gives the forces and stresses, and our own scripts fit the constants to them. Outside our DFT code they also relax the atoms, and they correct VASP's stress for its cutoff."}, "notes": ["Our DFT code strained the relaxed crystal, in PBEsol."], "values": {"bulk_modulus_in_GPa": 45, "shear_modulus_in_GPa": 29, "Young's_modulus_in_GPa": 72}, "structure": {"cell": {"a": 6.198}, "sites": [["Sr", "4a", 0, 0, 0], ["Se", "4b", 0.5, 0.5, 0.5]], "relaxed_in": "PBEsol", "starting_structure": "a measured one from the Crystallography Open Database"}, "notes_on_the_results": {"notes": ["Elastic constants in GPa (atoms relaxed under strains of about 1%): C₁₁ = 106, C₁₂ = 14.8, C₄₄ = 21.5.", "A polycrystal, by Hill's mean: bulk modulus 45.3 GPa, shear modulus 29.2 GPa, Young's modulus 72.2 GPa, Poisson's ratio 0.23."]}, "run_times": {"this_calculation": ["Our DFT code, PBEsol relaxation in a fixed cell for the elastic constants, 2 runs (2 atoms, 7×7×7 k-mesh, 1 step): 1 to 2 s each on 4 vCPUs."]}}